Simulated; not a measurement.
{"formula": "VNi2Pd", "space_group": "I4/mmm", "property": "magnetic moments under pressure", "method": {"name": "r²SCAN, from cells of slightly less and more volume with the shape and atoms relaxed, at 0 K", "program": "dft", "known_error": "In our tests of r²SCAN on three strongly magnetic metals, the net moment's fall with pressure was within 12% of the measured one in two of them, but three times too small in YFe₂, and in 29 crystals whose d ln m/d ln V was 1 or more, another meta-GGA found no magnetic order in half, and typically differed by a factor of two in the rest."}, "notes": ["The remaining notes are on the crystal's structure and ground state.", "r²SCAN can give a metal moments that are too large, or that the real one lacks, and can choose the wrong order."], "structure": {"cell": {"a": 3.641, "c": 7.302}, "sites": [["V", "2a", 0, 0, 0], ["Ni", "4d", 0, 0.5, 0.25], ["Pd", "2b", 0, 0, 0.5]], "relaxed_in": "r²SCAN", "starting_structure": "a calculated one from the Alexandria database"}, "values": {"log_moment_slope_with_log_volume": 5.89, "hydrostatic_bulk_modulus_GPa": 213}, "ground_state": {"method": "r²SCAN", "program": "dft", "energy_above_hull_meV_per_atom": 69, "magnetic_order": "antiferromagnetic"}, "notes_on_the_results": {"notes": ["With 2% less and more volume (steps of 0.02 in ln V), and the shape and atoms relaxed, in the same magnetic order, the pressure changes by +4.48 and −4.03 GPa, which is a bulk modulus of 213 GPa. Each 1% of volume changes a by 0.33% and c by 0.35%.", "The integral of the spin density's size, which is 0.28 μB per atom, changes by −11.70% when squeezed and by +11.85% when stretched, so d ln m/d ln V is 5.89."]}, "run_times": {"this_property": ["r²SCAN relaxation in a fixed cell, 8 runs (8 atoms, 960 k-points, spin-polarised, 1 step): 26 to 54 s each on 16 vCPUs (Intel Xeon), summing to 4.7 min."]}}